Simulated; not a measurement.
{"formula": "KLi2PbF8", "space_group": "P-1", "property": "effective masses", "method": {"name": "r²SCAN without spin–orbit coupling or phonons, as the bare bands' conductivity masses, averaged over each edge's carriers at 300 K", "program": "The DFT code and BoltzTraP2 26.3.1"}, "notes": ["A carrier's mass is the harmonic mean over directions.", "The distance to the next band is the least at one k-point, among the states within 0.1 eV of the edge.", "A density-of-states mass is that of one band with both spins which would hold as many carriers.", "The moments are held in their order, which a real crystal may have lost at 300 K. Another order, even of nearly the same energy, can halve or double a heavy mass.", "Values are capped at 50 mₑ. A heavier mass is only rough, and the interpolation's noise can make it far too light.", "Coordinates of k are in the reciprocal axes of the conventional cell.", "The remaining notes are on the crystal's structure and ground state.", "Where the moments lie on non-metals, the gap in r²SCAN can be far narrower than a hybrid functional's.", "r²SCAN can choose the wrong magnetic order, or give one to a crystal that really has none."], "caution": "Some of these results are doubtful; see the notes after them.", "structure": {"cell": {"a": 4.751, "b": 4.731, "c": 7.652, "alpha": 92.48, "beta": 91.02, "gamma": 92.49}, "sites": [["K", "1a", 0, 0, 0], ["Li", "2i", 0.476, 0.5088, 0.2979], ["Pb", "1b", 0, 0, 0.5], ["F", "2i", 0.2357, 0.1703, 0.3028], ["F", "2i", 0.2276, 0.2026, 0.7065], ["F", "2i", 0.2795, 0.6715, 0.5026], ["F", "2i", 0.3325, 0.5604, 0.0606]], "relaxed_in": "r²SCAN", "starting_structure": "a calculated one from the Alexandria database"}, "values": {"electron_mass_mₑ": 8.3, "electron_masses_by_direction_mₑ": {"at 18° from [1−10]": 3.5, "at 18° from [110]": 13, "normal to the ab plane": "over 50"}, "electron_density_of_states_mass_mₑ": 5.6, "effective_density_of_conduction_states_at_300_K_per_cm3": 3.3e+20, "conduction_bottom_at": "zone-boundary point k = (0.5, 0, 0)", "distance_to_the_next_conduction_band_of_its_spin_eV": 1.44, "distance_to_the_conduction_bottom_of_the_other_spin_eV": 1.25, "hole_mass_mₑ": 25, "hole_masses_by_direction_mₑ": {"at 7° from a": 12, "at 3° from [01−1]": 43, "at 26° from [011]": "over 50"}, "hole_density_of_states_mass_mₑ": 15, "effective_density_of_valence_states_at_300_K_per_cm3": 1.4e+21, "valence_top_at": "zone-boundary point k = (0.5, 0, −0.5)", "distance_to_the_next_valence_band_of_its_spin_eV": 0.23, "distance_to_the_valence_top_of_the_other_spin_eV": 0.4}, "ground_state": {"method": "r²SCAN", "program": "dft", "energy_above_hull_meV_per_atom": 52, "magnetic_order": "ferromagnetic", "kind_of_order_is_decided_in_this_method": false}, "notes_on_the_results": {"notes": ["Electrons, whose edge lies at the zone-boundary point k = (0.5, 0, 0): 3.53 mₑ at 18° from [1−10], 13.3 at 18° from [110] and 220 normal to the ab plane, with a harmonic mean of 8.27. Their density-of-states mass, that of one band with both spins which would hold as many carriers as all their valleys do, is 5.57 mₑ. At the edge's own wavevector, the next band of its spin lies 1.79 eV higher. Among the states within 0.1 eV of the edge, that vertical distance falls to about 1.44 eV. The other spin's edge lies about 1.25 eV higher.", "The valence band comes within 0.02 eV of its top at the zone-boundary point k = (0.5, 0, 0) too.", "Holes, whose edge lies at the zone-boundary point k = (0.5, 0, −0.5): 12.0 mₑ at 7° from a, 43.2 at 3° from [01−1] and 91 at 26° from [011], with a harmonic mean of 25.5. Their band comes within 0.02 eV of that edge at the zone-boundary point k = (0.5, 0, 0), where the gap counts as direct. Their density-of-states mass, that of one band with both spins which would hold as many carriers as all their valleys do, is 14.6 mₑ. At the edge's own wavevector, the next band of its spin lies 0.23 eV lower. Among the states within 0.1 eV of the edge, that vertical distance is no smaller. The other spin's edge lies about 0.40 eV lower.", "HSE06 puts the valence top at zone-boundary point k = (0.5, −0.5, 0), so the holes' masses may differ from these.", "The gap of these bands, 2.35 eV, is well under HSE06's, 4.25, so their edges may be other states than the real ones, or have other shapes.", "The remaining notes are on the crystal's structure and ground state.", "The magnetic order is undecided, since the lowest states are too close to rank with confidence.", "The gap depends on the order: in r²SCAN and on the same k-points, another state, with opposed spins and no net moment, has a gap that is 0.05 eV wider."], "on_the_method": {"known_error": "We have no test on magnets or on bands as narrow as its electrons' and holes', whose masses depend strongly on the functional, and whose real carriers often hop as small polarons."}}, "run_times": {"this_property": ["r²SCAN single point with band energies, 5 runs (12 atoms, 224 k-points, spin-polarised): from 16 s (bands at 1 k-point) to 43 s (bands at 320 k-points) on 16 vCPUs (Intel Xeon), summing to 2.0 min.", "BoltzTraP2, band interpolation and Boltzmann transport (12 atoms, 5 bands, 400 irreducible k-points): 4 s on 4 vCPUs (AMD EPYC).", "Together these used 33 vCPU-minutes."]}}